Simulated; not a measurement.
{"material": "amorphous Si₆₂Ge₂₄B₁₄ oxide", "family": "silicate glasses and oxynitrides", "design": {"base": "Si", "second": "B", "second_percent": 14, "third": "Ge", "third_percent": 24, "fourth": null, "fourth_percent": 0, "nitrogen": 0}, "nominal_atomic_percent": {"B": 4.78, "Ge": 8.19, "O": 65.87, "Si": 21.16}, "method": "The learned potential PET-MAD-S 1.6 cooled 6 melts of about 99 atoms (starting temperature 4400 to 4500 K) at 120 K/ps, with its pressure corrected to DFT's, to 45% of their starting temperature, and then to 300 K in a few ps. r²SCAN+rVV10 then relaxed each glass's atoms and volume at 0 K. Springs kept the hot anions from pairing. So fast a quench leaves more disorder than a real glass has, and the composition may really crystallise or unmix. VASP then calculated the cells in r²SCAN+rVV10 at one k-point, without spin. A cell counts as relaxed if no force is over 0.15 eV/Å. A learned potential proposes how the ions follow a strain or a field, and directions in which it slides are pinned. That can leave one cell's modulus a fifth too high. The moduli are Voigt's averages, an upper bound. Neighbours are counted within 1.32 times the cation's usual distance to its three nearest anions, and their means are over the cations. The mean bond length averages each kind of bond's median. The formation energy is from the elements' crystals and molecules, whose runs had their own cutoff and k-meshes, with no correction. The electrons' responses are plain r²SCAN's. The spectrum is of independent electrons on a finer mesh, with the empty bands raised by HSE06's shift. Tauc's line is fitted where α is 30,000 to 100,000 per cm, and no gap is given where it ends well below the cells' lowest transitions. The index is at 633 nm, from ε∞ in a finite field, with that spectrum's dispersion.", "check_against_measurements": {"summary": "Against measurements on dense films and bulk glasses of oxides and oxynitrides, this method's mean error, and its root-mean-square error in a change, were: density 1% low and 5% (45 cases); Young's modulus 18% low and 21% (29 cases); index 1% high and 3% (34 cases); dielectric constant κ 3% low and 37% (76 cases); Tauc gap 13% low and 23% (31 cases, and 1 with no value). Over amorphous materials of all sorts, they were 1% high and 2% for 50 bond lengths, and 1% high and 13% for 53 coordination numbers. No formation energy or thermal conductivity was compared.", "properties": {"density": {"bar": "met", "least_change_taken_as_resolved": "12%"}, "Young's modulus": {"bar": "missed, with an error in a change of 21% (23% among films), against a bar of 11% and 64% for predicting no change", "least_change_taken_as_resolved": "26%"}, "refractive index": {"bar": "missed, with an error in a change of 4.1% among films, against a bar of 3.5% and 19% for predicting no change", "least_change_taken_as_resolved": "7%"}, "dielectric constant κ": {"bar": "missed, with an error in a change of 37% (45% among films), against a bar of 15% and 90% for predicting no change", "least_change_taken_as_resolved": "45%"}, "Tauc gap": {"bar": "missed, with an error in a change of 23%, against a bar of 9% and 39% for predicting no change", "least_change_taken_as_resolved": "26%"}, "mean bond length": {"bar": "missed, with an error in a change of 2.7% among films, against a bar of 2% and 22% for predicting no change", "least_change_taken_as_resolved": "4%"}, "mean coordination number": {"bar": "missed, with an error in a change of 13% (15% among films), against a bar of 10% and 69% for predicting no change", "least_change_taken_as_resolved": "17%"}}}, "density_g_per_cm3": {"mean": 2.564, "standard_error": 0.041, "cells": 6}, "youngs_modulus_gpa": {"mean": 54.839, "standard_error": 2.944, "cells": 5}, "refractive_index": {"mean": 1.505, "standard_error": 0.009, "cells": 4}, "static_dielectric_constant": {"mean": 4.279, "standard_error": 0.141, "cells": 4}, "tauc_gap_ev": {"mean": 6.383, "standard_error": 0.194, "cells": 4}, "mean_coordination": {"mean": 3.877, "standard_error": 0.015, "cells": 6}, "mean_bond_length_angstrom": {"mean": 1.625, "standard_error": 0.002, "cells": 6}, "formation_energy_ev_per_atom": {"mean": -2.596, "standard_error": 0.012, "cells": 6}, "reuss_lower_bound_on_youngs_modulus_gpa": 39.929, "neighbours": {"B": {"O": {"number": 3.036, "median_distance_angstrom": 1.368}}, "Ge": {"O": {"number": 4.0, "median_distance_angstrom": 1.748}}, "O": {"B": {"number": 0.217, "median_distance_angstrom": 1.368}, "Ge": {"number": 0.5, "median_distance_angstrom": 1.748}, "Si": {"number": 1.291, "median_distance_angstrom": 1.621}}, "Si": {"O": {"number": 4.016, "median_distance_angstrom": 1.621}}}, "spectrum": {"note": "Near and below the gap it includes the defect states that so fast a quench leaves.", "photon_energy_ev": [5.4, 5.9, 6.4, 6.9, 7.4, 7.9, 8.4, 8.9, 9.4], "epsilon_2": [0.003, 0.008, 0.047, 0.085, 0.254, 0.495, 0.68, 0.727, 0.632]}, "notes_on_the_results": {"remarks": ["Cell 4 gave no elastic constants. They came out unstable, which this method's noise can cause.", "HSE06's highest filled and lowest empty levels at Γ, which may be a defect's, lie 6.01, 6.50, 6.40, 3.99 eV apart in the cells. It puts the six levels on each side of the gap 1.36 eV further apart, on average, than r²SCAN does.", "Tauc's line is fitted to the cells' mean r²SCAN spectrum of independent electrons, raised by that much, where α is 30,000 to 100,000 cm⁻¹. α first reaches 10,000 cm⁻¹ at 6.50 eV and 100,000 cm⁻¹ at 7.80 eV.", "The cells' own indices are 1.500, 1.482, 1.519, 1.520, and those cells' mean density is 2.581 g/cm³."]}, "run_times": ["melt and quench on the learned potential PET-MAD-S 1.6 (with VASP's single points, to correct its pressure), 6 runs (97 to 102 atoms): 7,859 to 9,323 s each on 4 vCPUs (AMD EPYC).", "r²SCAN+rVV10 relaxation in VASP, 6 runs (97 to 102 atoms): 608 to 1,764 s each on 16 vCPUs (AMD EPYC, Intel Xeon).", "r²SCAN response to a field in VASP, 4 runs (97 to 102 atoms): 900 to 2,322 s each on 16 vCPUs (AMD EPYC, Intel Xeon).", "r²SCAN+rVV10 force constants in VASP, 4 runs (97 to 102 atoms): 886 to 2,723 s each on 16 vCPUs (AMD EPYC, Intel Xeon).", "r²SCAN+rVV10 elastic constants in VASP, 5 runs (97 to 102 atoms): 1,452 to 3,715 s each on 16 vCPUs (AMD EPYC, Intel Xeon).", "HSE06 levels in VASP, 4 runs (97 to 102 atoms): 176 to 258 s each on 16 vCPUs (AMD EPYC).", "r²SCAN optical spectrum in VASP, 4 runs (97 to 102 atoms): 579 to 1,012 s each on 16 vCPUs (AMD EPYC, Intel Xeon).", "r²SCAN response to a field in VASP (again, by damped steps, as the Born charges had missed their sum rule), 2 runs (97 to 100 atoms): 1,639 to 2,908 s each on 16 vCPUs (AMD EPYC, Intel Xeon).", "r²SCAN+rVV10 elastic constants in VASP, with no result: 2,100 s on 16 vCPUs (AMD EPYC)."]}